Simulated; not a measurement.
{"formula": "VSe3", "space_group": "P2_1/m", "property": "band gap", "method": {"name": "HSE06, without phonons or spin–orbit coupling", "program": "dft", "known_error": "In our tests on 44 magnetic insulators of 3d metals, HSE06 missed the measured gap, mostly an edge of absorption, by 0.7 eV on average, and was usually too wide."}, "notes": ["Whether the gap is direct is judged in the zone of the magnetic cell, which is 4 times as large as the crystal's primitive cell and folds its bands.", "HSE06 can open a false gap in a magnetic chalcogenide, pnictide or intermetallic compound of V, Cr, Fe, Co or Ni that is really a metal, or make a real gap far too wide: in one of our tests three times the measured one.", "The remaining notes are on the crystal's structure and ground state.", "A non-collinear magnetic order, of which none was calculated, may be lower.", "r²SCAN+rVV10 can choose the wrong magnetic order, or give one to a crystal that really has none."], "caution": "The crystal's structure or ground state is in some doubt; see the notes after the results.", "structure": {"cell": {"a": 5.214, "b": 3.531, "c": 9.288, "beta": 97.74}, "sites": [["V", "2e", 0.2852, 0.25, 0.1535], ["Se", "2e", -0.1162, 0.25, 0.6722], ["Se", "2e", 0.4506, 0.25, 0.6851], ["Se", "2e", 0.7626, 0.25, 0.0445]], "relaxed_in": "r²SCAN+rVV10", "starting_structure": "a calculated one from the Alexandria database"}, "values": {"band_gap_eV": 0.75, "gap_type": "indirect", "least_direct_gap_eV": 0.93}, "ground_state": {"method": "r²SCAN+rVV10", "program": "dft", "energy_above_hull_meV_per_atom": 50, "band_gap_eV": 0.26, "magnetic_order": "antiferromagnetic"}, "notes_on_the_results": {"notes": ["The remaining notes are on the crystal's structure and ground state.", "The crystal's relaxation moved far from the starting structure.", "In its magnetic order, a distortion shifts atoms by up to 0.03 Å, which is averaged out in the structure that is given.", "Calculated moments can open a gap as narrow as this crystal's in one that is really a metal, as r²SCAN's do in TaSe₂, though a real gap may also be wider."]}, "run_times": {"this_property": ["HSE06 single point with band energies, 2 runs (32 atoms, 12 k-points, spin-polarised): 2.1 min (bands at 9 k-points) and 2.1 min (bands at 8 k-points) on 32 vCPUs (AMD EPYC).", "PBEsol+U single point, 4 runs (32 atoms, 8 k-points, spin-polarised): 21 to 32 s each on 4 vCPUs (AMD EPYC), summing to 1.7 min.", "PBEsol+U search for the lowest filling of the orbitals (32 atoms, 8 k-points, spin-polarised, light settings): 47 s on 4 vCPUs (AMD EPYC).", "HSE06 single point (32 atoms, 12 k-points, spin-polarised): 82 s on 32 vCPUs (AMD EPYC).", "Together these used 3.1 vCPU-hours."]}}